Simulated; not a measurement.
{"film": "amorphous Ga–Zn oxide (Ga:Zn = 1:5)", "defect": "one added H", "method": "Plane-wave PAW DFT in VASP 6.6.1, with the potentials In_d, Ga_d_GW, Zn, O and H, at 450 eV, in a periodic amorphous cell of about 72 metal atoms, made self-consistent at the one k-point (¼, ¼, ¼). Each run begins with a rough one in PBEsol, which in a charged cell gives a BRMIX warning, as it starts from neutral atoms. Every run is a single point at a structure that r²SCAN relaxed in our DFT code, in a cell that a learned potential had quenched. A defect's structure is a minimum from a search about one site. It needn't be the lowest there, nor its charge the stable one. The cell has one defect for about 100 O, and a uniform background cancels any charge. Its O are matched to the perfect film's by the least movement, which also names any vacant site, and a distance from the defect is from the nearest of that site and its H. r²SCAN and LAK are meta-GGAs, and HSE06 is a screened hybrid. A hyperfine coupling, as ESR or ENDOR sees it, is between the cell's one unpaired electron and a nucleus, with the atoms at rest, scalar relativity and no spin–orbit coupling. It has an isotropic (Fermi contact) part and a dipolar one, and its principal values include both. The core's polarisation is included for O, and left out for the metals. The nuclear g-factors are 5.586 for ¹H, −0.758 for ¹⁷O, 1.231 for ¹¹⁵In, 1.344 for ⁶⁹Ga and 0.350 for ⁶⁷Zn, from PySCF's table. An atom's spin is that within its own sphere, so the atoms' spins add up to less than one, and H's small sphere holds only about 37% of a neutral H atom's. The spread is the share of the atoms over which the spin lies, by the participation ratio of their spins' sizes. The pattern's standard deviation is that in field of all the ESR lines together, resolved splittings included, from the couplings of all the cell's In, Ga and H, taken as those isotopes, over all directions, at a g of 2 and in a much greater field. It isn't one line's width, and where one nucleus gives most of it, ESR may see separate lines. In, Ga and Zn count as bonded to O within 2.65, 2.35 and 2.5 Å, and to H within 2.45, 2.2 and 2.25, and H to O within 1.3.", "film's_making": "The film is modelled by 7 cubic, periodic and stoichiometric cells of 150 atoms, with no surface and no hydrogen of their own. A learned potential cooled each from a melt, at 30 K/ps from 1,900 to 700 K, at no pressure. Most compositions were cooled more slowly, but those like this one then tend to crystallise. 1 more of this film's cells was dropped for beginning to crystallise. r²SCAN relaxed the cells to zero pressure, though a cube keeps a shear stress of about 1 GPa, and aged them: it put a vacancy (neutral, and +2) or a proton at each O, or a hydride beside each metal atom, relaxed, undid that and relaxed again, and kept any form that was over 0.04 eV lower with no O–O or metal–metal bond. A wider search can still find lower ones. A sputtered or ALD film isn't made so, and its structure may differ.", "known_errors": "Such a form is almost never the stable one, and many sites have none. Of about 2,100, 99% lay over the mean of the two neighbouring charges in HSE06, and a neutral H atom by 1.7 to 3.2 eV. In eight small radicals in r²SCAN, each element's largest principal values were on average within 3% of those of PySCF with all electrons. In another, whose spin lies in a p orbital of O, r²SCAN's isotropic part there was 50% too large, and HSE06's 4%. At a Zn with spin in its d shell, the core's term that is left out can exceed the isotropic coupling. In six defects' cells in r²SCAN, four k-points moved the largest isotropic coupling by at most 3%, though in three the gap closed, so a larger cell, which wasn't tried, might not hold the electron so. LAK's and HSE06's values are at r²SCAN's structure, and would differ at their own. No second code has repeated a film.", "lab_check": "Against the largest principal values at ten nuclei, of interstitial Zn in ZnSe, H in CaF₂, muonium in MgO and the radicals ZnH, GaO and InO, HSE06's median miss was 5%, with eight within 30%, which passes our bars of 15% and three quarters. r²SCAN's was 5%, and LAK's 6%. But the only Ga and In among them, in GaO and InO, were 46 and 68% too small in HSE06, 30 and 44% in r²SCAN, and 10 and 12% in LAK. We found no measured coupling of a vacancy, or in a film.", "series": "Hyperfine couplings: added H atoms in amorphous Ga–Zn oxide (Ga:Zn = 1:5)", "cell": {"name": "cell 3, site 84", "atoms_with_no_defect": "Ga12 Zn60 O78", "side_Å": 12.41, "film's_density_g/cm³": 5.27}, "charge": "0", "hydrogen_is": "H on metal", "about_this_form": ["This form is a minimum in r²SCAN, but not in HSE06. Relaxing it in HSE06 in our DFT code led to another structure, with a move of 2.0 Å and a formation energy about 2.4 eV lower, whose highest electron lies in the conduction band. All values here, HSE06's included, are at r²SCAN's structure."], "electrons": "one fewer than O²⁻, OH⁻, H⁻ and H₂ need, as with a neutral H atom or a hole on O", "energy_over_the_mean_of_the_two_neighbouring_charges'_forms_(at_−1,_the_one_that_was_searched_as_H⁻_on_metal)_in_HSE06_in_dft,_which_is_positive_if_this_form_is_never_the_stable_one_eV": 2.33, "spin's_spread": {"r²SCAN": 0.104, "LAK": 0.103, "HSE06": 0.055}, "atom_with_the_most_spin_in_its_sphere": {"r²SCAN": "O 147", "LAK": "O 147", "HSE06": "O 147"}, "nuclei,_which_are_any_H_and_the_atoms_with_the_most_spin_or_contact_density": [{"nucleus": "¹H of atom 150", "neighbours_(and_how_many_O_each_metal_has)": "Zn at 1.67 Å (3 O), Zn at 1.78 Å (4 O); nearest O at 2.46 and 2.71 Å", "spin_in_s,_p_and_d": {"r²SCAN": "0.075 0.000 0.000", "LAK": "0.072 0.000 0.000", "HSE06": "0.122 0.000 0.000"}, "isotropic_coupling_MHz": {"HSE06": 461}, "principal_values_MHz": {"HSE06": [460, 460, 462]}}, {"nucleus": "¹⁷O of atom 147", "neighbours_(and_how_many_O_each_metal_has)": "Zn at 1.96 Å (4 O), Zn at 1.98 Å (4 O), Zn at 1.98 Å (4 O), Zn at 2.07 Å (4 O)", "from_the_defect_Å": 2.46, "in_the_perfect_film": "Zn at 1.95 Å (5 O), Zn at 1.98 Å (4 O), Zn at 1.99 Å (4 O), Zn at 2.02 Å (4 O)", "moved_from_there_Å": 0.17, "spin_in_s,_p_and_d": {"r²SCAN": "0.004 0.147 0.000", "LAK": "0.004 0.153 0.000", "HSE06": "0.005 0.223 0.000"}, "isotropic_coupling_MHz": {"HSE06": -27}, "principal_values_MHz": {"HSE06": [14, 15, -112]}}, {"nucleus": "¹⁷O of atom 141", "neighbours_(and_how_many_O_each_metal_has)": "Zn at 1.85 Å (3 O), Zn at 1.89 Å (4 O), Zn at 1.89 Å (4 O)", "from_the_defect_Å": 3.14, "in_the_perfect_film": "Zn at 1.85 Å (5 O), Zn at 1.88 Å (4 O), Zn at 1.88 Å (4 O)", "moved_from_there_Å": 0.47, "spin_in_s,_p_and_d": {"r²SCAN": "0.002 0.069 0.000", "LAK": "0.002 0.070 0.000", "HSE06": "0.002 0.071 0.000"}, "isotropic_coupling_MHz": {"HSE06": -9.4}, "principal_values_MHz": {"HSE06": [4.2, 4.9, -37.1]}}, {"nucleus": "⁶⁷Zn of atom 24", "neighbours": "O at 1.85, 2.02 and 2.07 Å; H at 1.67 Å; nearest metal Ga at 2.75 Å", "from_the_defect_Å": 1.67, "in_the_perfect_film": "O at 1.85, 1.95, 2.20, 2.25 and 2.32 Å; nearest metal Zn at 2.69 Å", "moved_from_there_Å": 1.99, "spin_in_s,_p_and_d": {"r²SCAN": "0.002 0.013 0.036", "LAK": "0.002 0.012 0.036", "HSE06": "0.002 0.022 0.038"}, "isotropic_coupling_MHz": {"HSE06": 3.4}, "principal_values_MHz": {"HSE06": [-1.4, -8.2, 19.9]}}, {"nucleus": "⁶⁷Zn of atom 54", "neighbours": "O at 1.98, 2.02, 2.07 and 2.11 Å; H at 1.78 Å; nearest metal Zn at 2.94 Å", "from_the_defect_Å": 1.78, "in_the_perfect_film": "O at 1.96, 1.97, 2.02 and 2.06 Å; nearest metal Zn at 2.90 Å", "moved_from_there_Å": 0.24, "spin_in_s,_p_and_d": {"r²SCAN": "-0.009 -0.006 0.060", "LAK": "-0.009 -0.007 0.062", "HSE06": "-0.016 -0.011 0.069"}, "isotropic_coupling_MHz": {"HSE06": -70.3}, "principal_values_MHz": {"HSE06": [-61.7, -64.3, -84.8]}}, {"nucleus": "⁶⁷Zn of atom 66", "neighbours": "O at 1.93, 1.98, 1.98 and 1.99 Å; nearest metal Zn at 2.89 Å", "from_the_defect_Å": 4.16, "in_the_perfect_film": "O at 1.96, 1.97, 1.99 and 1.99 Å; nearest metal Zn at 2.83 Å", "moved_from_there_Å": 0.07, "spin_in_s,_p_and_d": {"r²SCAN": "-0.004 0.001 0.018", "LAK": "-0.004 0.001 0.019", "HSE06": "-0.004 0.002 0.012"}, "isotropic_coupling_MHz": {"HSE06": -19.8}, "principal_values_MHz": {"HSE06": [-16.5, -20.4, -22.6]}}, {"nucleus": "⁶⁷Zn of atom 17", "neighbours": "O at 1.89, 1.98, 1.99 and 2.04 Å; nearest metal Zn at 2.90 Å", "from_the_defect_Å": 3.47, "in_the_perfect_film": "O at 1.89, 1.98, 2.00 and 2.05 Å; nearest metal Zn at 2.83 Å", "moved_from_there_Å": 0.1, "spin_in_s,_p_and_d": {"r²SCAN": "-0.002 -0.001 0.010", "LAK": "-0.002 -0.002 0.011", "HSE06": "-0.002 -0.002 0.008"}, "isotropic_coupling_MHz": {"HSE06": -10.1}, "principal_values_MHz": {"HSE06": [-8.1, -10.7, -11.5]}}, {"nucleus": "⁶⁷Zn of atom 42", "neighbours": "O at 1.91, 1.96, 2.01 and 2.17 Å; nearest metal Zn at 2.94 Å", "from_the_defect_Å": 3.06, "in_the_perfect_film": "O at 1.91, 1.95, 2.01, 2.22 and 2.48 Å; nearest metal Ga at 2.96 Å", "moved_from_there_Å": 0.06, "spin_in_s,_p_and_d": {"r²SCAN": "-0.001 -0.001 0.005", "LAK": "-0.001 -0.002 0.005", "HSE06": "-0.002 -0.002 0.004"}, "isotropic_coupling_MHz": {"HSE06": -7.1}, "principal_values_MHz": {"HSE06": [-6.3, -7.0, -7.9]}}], "ESR_pattern's_standard_deviation_mT": {"whole": {"r²SCAN": 5.1, "LAK": 4.9, "HSE06": 8.2}, "without_the_nucleus_that_adds_most": {"r²SCAN": 0.5, "LAK": 0.6, "HSE06": 0.5}}, "run_times": ["r²SCAN single point with spin, and hyperfine couplings, in VASP (151 atoms): 1,190 s on 16 vCPUs (Intel Xeon).", "LAK single point with spin, and hyperfine couplings, in VASP (151 atoms): 1,291 s on 16 vCPUs (AMD EPYC).", "HSE06 single point with spin, and hyperfine couplings, in VASP (151 atoms): 2,240 s on 32 vCPUs (AMD EPYC)."]}